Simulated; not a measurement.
{"formula": "SrBiO2(NO3)", "space_group": "Cm", "property": "relaxed structure and formation energy", "method": {"name": "r²SCAN", "program": "dft", "known_error": "On oxides and halides in our tests, it missed measured formation enthalpies by 0.07 eV per atom and volumes by 1% on average. Its competing phases and elements may have used one too. Put on one zero, their energies agreed within 0.13 meV per atom in nine of ten, but about one magnetic run in fifty ended in another state."}, "notes": ["A learned potential took the relaxation's first steps, and DFT finished it. No distortion of lower symmetry was looked for, except any that an order of spins or orbitals brings, so the crystal may be unstable against one.", "The values with spin–orbit coupling rest on a further run, with no atom moved. All the others leave it out. In our tests on four compounds of Pb, formation energies lay 0.12 eV per atom below measured enthalpies on average without the coupling, and 0.03 below with it.", "The hull is built from a list of measured and predicted phases of these elements, in the same method. Most of those were relaxed by a learned potential and then loosely by DFT, which in a few left the potential's cell as it was.", "Without spin–orbit coupling, which lowers free atoms of Tl, Pb, Bi and Po, the cohesive energy is too high.", "A label such as N1 counts that element's sites, in the structure's order."], "caution": "Some of these results are doubtful; see the notes after them.", "structure": {"cell": {"a": 5.688, "b": 14.468, "c": 5.83, "beta": 90.49}, "sites": [["Sr", "4b", 0, 0.1569, 0], ["Bi", "4b", -0.0013, 0.3187, 0.4971], ["N", "2a", 0.479, 0, 0.0293], ["N", "2a", 0.9817, 0, 0.5257], ["O", "2a", 0.0501, 0, 0.7326], ["O", "2a", 0.2827, 0, 0.1253], ["O", "4b", 0.0749, 0.4246, 0.9819], ["O", "4b", 0.2475, 0.2484, 0.7278], ["O", "4b", 0.2476, 0.2493, 0.2672], ["O", "4b", 0.4475, 0.4249, 0.4265]], "relaxed_in": "r²SCAN", "before_relaxation": {"source": "a calculated one from the Alexandria database", "space_group": "Cm", "cell": {"a": 5.779, "b": 14.828, "c": 5.893, "beta": 90.42}, "sites": [["Sr", "4b", 0, 0.1579, 0], ["Bi", "4b", 0.0037, 0.3169, 0.4973], ["N", "2a", 0.4833, 0, 0.0259], ["N", "2a", 0.974, 0, 0.525], ["O", "2a", 0.0413, 0, 0.7321], ["O", "2a", 0.2866, 0, 0.1207], ["O", "4b", 0.0792, 0.4255, 0.9789], ["O", "4b", 0.2503, 0.2475, 0.7305], ["O", "4b", 0.2502, 0.2482, 0.2646], ["O", "4b", 0.4401, 0.4257, 0.4252]]}}, "values": {"formation_energy_eV_per_atom": -1.498, "energy_above_hull_meV_per_atom": 0, "cohesive_energy_eV_per_atom": 4.38, "band_gap_eV": 2.37, "gap_is_direct": false, "least_direct_gap_eV": 2.6, "density_g_per_cm3": 5.41, "volume_Å3_per_atom": 15.0, "magnetic_order": "none", "formation_energy_with_spin_orbit_eV_per_atom": -1.449, "band_gap_with_spin_orbit_eV": 2.39, "least_direct_gap_with_spin_orbit_eV": 2.62, "dimensions_of_bonding": 3, "is_polar": true, "nearest_neighbours_Å": {"N–O": 1.25, "Bi–O": 2.18, "Sr–O": 2.48}, "neighbours": {"Sr": "8 O at 2.48 to 2.87 Å [2 more O at 3.48 to 3.56 Å]", "Bi": "5 O (4 at 2.18 to 2.20 and 1 at 3.01 Å) [1 more O at 3.24 Å]", "N1 and N2": "3 O at 1.25 to 1.26 Å", "O1 and O2": "1 N at 1.25 to 1.26 Å and 2 Sr at 2.77 to 2.87 Å", "O3": "1 N at 1.25 Å and 1 Sr at 2.69 Å", "O4 and O5": "2 Bi at 2.18 to 2.20 Å (104 to 105° apart) and 2 Sr at 2.48 to 2.53 Å", "O6": "1 N at 1.25 Å, 1 Sr at 2.77 Å and 1 Bi at 3.01 Å"}, "shortest_distances_of_other_pairs_Å": {"Bi–Bi": 3.47, "Sr–Bi": 3.73, "Sr–Sr": 3.92}, "lowest_mixture_of_other_formulas": [{"formula": "Sr(NO3)2", "space_group": "Pa-3", "share_of_atoms": 0.562, "formation_energy_eV_per_atom": -1.171, "structure_is_from": "the Materials Project"}, {"formula": "SrBi2O4", "space_group": "C2/m", "share_of_atoms": 0.438, "formation_energy_eV_per_atom": -1.855, "structure_is_from": "the Materials Project"}], "energy_above_that_mixture_meV_per_atom": -28}, "notes_on_the_results": {"notes": ["Through its 8 O, Sr shares edges with 3 Sr and 3 Bi, and corners with 3 Bi and 4 N. Through its 5 O, Bi shares edges with 3 Sr and 2 Bi, and corners with 3 Sr and 1 N. Through its 3 O, N1 shares corners with 4 Sr. Through its 3 O, N2 shares corners with 4 Sr and 2 Bi.", "The formation energy is relative to fcc Sr (ferromagnetic in r²SCAN, unlike the real metal; the moments lower that metal by about 8 meV per Sr atom), rhombohedral Bi, N₂ molecules and O₂ molecules.", "Learned potentials relaxed some other structures of this formula and put them higher, and DFT didn't calculate them, so one may still be lower.", "The relaxed crystal is itself among the listed phases, one from Alexandria.", "No moments survive from a start with parallel spins.", "The band gap is indirect, from the zone-boundary point k = (0, 0, 0.5) to Γ. The least direct gap lies at a point near k = (0, 0, 0.3). Here k is in the reciprocal axes of the conventional cell.", "Without spin–orbit coupling, a wide gap in r²SCAN of an oxide of Bi is typically within about 10% of the measured edge of absorption."]}, "run_times": {"relaxation_and_ground_state": ["The learned potential PET-MAD, first guess at the structure, which DFT may not use (16 atoms): 14 s on 4 vCPUs (AMD EPYC).", "r²SCAN single point, 2 runs (16 atoms, 36 k-points): 16 s and 29 s (spin-polarised) on 4 vCPUs (AMD EPYC).", "r²SCAN single point (16 atoms, 160 k-points): 11 s on 16 vCPUs (AMD EPYC).", "r²SCAN relaxation (16 atoms, 36 k-points, 7 steps): 14 s on 16 vCPUs (AMD EPYC).", "r²SCAN single point with band energies (16 atoms, 36 k-points, bands at 91 k-points): 16 s on 16 vCPUs (AMD EPYC).", "r²SCAN single point with band energies, 2 runs (16 atoms, 36 k-points): 16 s (bands at 10 k-points) and 26 s (bands at 21 k-points) on 4 vCPUs (AMD EPYC).", "r²SCAN+SOC single point with band energies (16 atoms, 36 k-points, bands at 12 k-points): 22 s on 16 vCPUs (AMD EPYC).", "Together these used 24 vCPU-minutes."]}}